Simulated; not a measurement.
{"series": "Binding of C₂H₃N₃, to give Pt(II) with n × 1,2,4-triazole, at a net charge of +2", "what_changes": "the number of ligands, n", "about": "These values are gathered from the members' own records, and the series may have further members that aren't given here. A pair of members is compared in the methods that have both. The methods disagree on it if two put it in opposite orders, each by more than any stated margin, and it's otherwise too close to tell if one is within that margin. Signs are counted likewise. A percentage is null where the mean size is within the margin. Agreement between methods doesn't show that they're right.", "quantities": [{"quantity": "log₁₀ K of binding, with 12 outer waters", "methods_and_checks": ["Single points in def2-TZVPD and SMD water, with any CCSD(T) in a local approximation (DLPNO) and near its basis limit, on B3LYP-D4's structures and vibrations of the lowest forms that a learned potential proposed, at 25 °C. Any CCSD(T) has ωB97M-V's outer waters. All methods share their arrangements, which scatter by about 6 kJ/mol a solute, so small differences between members may be chance. Against 553 binding constants that were measured, or follow from measured constants, ωB97M-V's values with 12 outer waters were 2.5 powers of ten off on average (50% of their mean size), with a mean error of +1.8. The other methods' average misses were: PBE0-D3(BJ) 3.3, r²SCAN-D4 2.9, CCSD(T) 2.5 (on 131). Between like-charged cases that differ only in the ion or the ligand, the 2741 changes were off by 67% of their measured mean size, and 92% of the 1754 of a power of ten or more had the right sign. Within one oxidation state, the 2708 changes were off by 67% of their measured mean size, and 92% of the 1736 of a power of ten or more had the right sign. The check of ωB97M-V, whose marks were 2 powers of ten, 50% and 85%, was missed."], "members": [{"member": "n = 1", "note": "[Pt(H₂O)₄]²⁺ + C₂H₃N₃ ⇌ [Pt(C₂H₃N₃)(H₂O)₃]²⁺ + H₂O.", "ωB97M-V": 10.4, "PBE0-D3(BJ)": 11.5, "r²SCAN-D4": 11.6, "CCSD(T)": 11.6}, {"member": "n = 2", "note": "[Pt(C₂H₃N₃)(H₂O)₃]²⁺ + C₂H₃N₃ ⇌ [Pt(C₂H₃N₃)₂(H₂O)₂]²⁺ + H₂O. Its record lists a doubt.", "ωB97M-V": 10.5, "PBE0-D3(BJ)": 10.2, "r²SCAN-D4": 10.4, "CCSD(T)": 11.8}], "agreement": {"margin": 0.5, "all methods": {"on_each_member's_sign": {"agree": 2, "disagree": 0}, "on_each_pair's_order": {"agree": 0, "disagree": 0, "too_close_to_tell": 1}}, "PBE0-D3(BJ) against ωB97M-V": {"on_each_member's_sign": {"agree": 2, "disagree": 0}, "on_each_pair's_order": {"agree": 0, "disagree": 0, "too_close_to_tell": 1}, "mean_difference": 0.4, "mean_absolute_difference_as_percent_of_the_mean_size": 6.7, "mean_absolute_difference_in_changes_between_members_as_percent_of_their_mean_size": null}, "r²SCAN-D4 against ωB97M-V": {"on_each_member's_sign": {"agree": 2, "disagree": 0}, "on_each_pair's_order": {"agree": 0, "disagree": 0, "too_close_to_tell": 1}, "mean_difference": 0.55, "mean_absolute_difference_as_percent_of_the_mean_size": 6.2, "mean_absolute_difference_in_changes_between_members_as_percent_of_their_mean_size": null}, "CCSD(T) against ωB97M-V": {"on_each_member's_sign": {"agree": 2, "disagree": 0}, "on_each_pair's_order": {"agree": 0, "disagree": 0, "too_close_to_tell": 1}, "mean_difference": 1.25, "mean_absolute_difference_as_percent_of_the_mean_size": 12.0, "mean_absolute_difference_in_changes_between_members_as_percent_of_their_mean_size": null}}}, {"quantity": "log₁₀ K of binding, with no outer waters", "methods_and_checks": ["Single points in def2-TZVPD and SMD water, with any CCSD(T) in a local approximation (DLPNO) and near its basis limit, on B3LYP-D4's structures and vibrations of the lowest forms that a learned potential proposed, at 25 °C. Each species' form was chosen by ωB97M-V, allowing for outer waters, and so needn't be its lowest without them, or in another method. Against 553 binding constants that were measured, or follow from measured constants, ωB97M-V's values with no outer waters were 9.3 powers of ten off on average (185% of their mean size), with a mean error of +9.3. The other methods' average misses were: PBE0-D3(BJ) 10.0, r²SCAN-D4 10.1, LC-ωPBE-D3(BJ) 10.4, CCSD(T) 9.1 (on 188). Between like-charged cases that differ only in the ion or the ligand, the 2741 changes were off by 121% of their measured mean size, and 93% of the 1754 of a power of ten or more had the right sign. Within one oxidation state, the 2708 changes were off by 120% of their measured mean size, and 93% of the 1736 of a power of ten or more had the right sign. The check of ωB97M-V, whose marks were 2 powers of ten, 50% and 85%, was missed."], "members": [{"member": "n = 1", "note": "[Pt(H₂O)₄]²⁺ + C₂H₃N₃ ⇌ [Pt(C₂H₃N₃)(H₂O)₃]²⁺ + H₂O.", "ωB97M-V": 12.0, "PBE0-D3(BJ)": 13.7, "r²SCAN-D4": 13.4, "LC-ωPBE-D3(BJ)": 13.5, "CCSD(T)": 13.2}, {"member": "n = 2", "note": "[Pt(C₂H₃N₃)(H₂O)₃]²⁺ + C₂H₃N₃ ⇌ [Pt(C₂H₃N₃)₂(H₂O)₂]²⁺ + H₂O. Its record lists a doubt.", "ωB97M-V": 11.4, "PBE0-D3(BJ)": 12.8, "r²SCAN-D4": 12.2, "LC-ωPBE-D3(BJ)": 13.1, "CCSD(T)": 12.6}], "agreement": {"margin": 0.5, "all methods": {"on_each_member's_sign": {"agree": 2, "disagree": 0}, "on_each_pair's_order": {"agree": 0, "disagree": 0, "too_close_to_tell": 1}}, "PBE0-D3(BJ) against ωB97M-V": {"on_each_member's_sign": {"agree": 2, "disagree": 0}, "on_each_pair's_order": {"agree": 1, "disagree": 0}, "mean_difference": 1.55, "mean_absolute_difference_as_percent_of_the_mean_size": 13.2, "mean_absolute_difference_in_changes_between_members_as_percent_of_their_mean_size": 50.0}, "r²SCAN-D4 against ωB97M-V": {"on_each_member's_sign": {"agree": 2, "disagree": 0}, "on_each_pair's_order": {"agree": 1, "disagree": 0}, "mean_difference": 1.1, "mean_absolute_difference_as_percent_of_the_mean_size": 9.4, "mean_absolute_difference_in_changes_between_members_as_percent_of_their_mean_size": 100.0}, "LC-ωPBE-D3(BJ) against ωB97M-V": {"on_each_member's_sign": {"agree": 2, "disagree": 0}, "on_each_pair's_order": {"agree": 0, "disagree": 0, "too_close_to_tell": 1}, "mean_difference": 1.6, "mean_absolute_difference_as_percent_of_the_mean_size": 13.7, "mean_absolute_difference_in_changes_between_members_as_percent_of_their_mean_size": 33.3}, "CCSD(T) against ωB97M-V": {"on_each_member's_sign": {"agree": 2, "disagree": 0}, "on_each_pair's_order": {"agree": 1, "disagree": 0}, "mean_difference": 1.2, "mean_absolute_difference_as_percent_of_the_mean_size": 10.3, "mean_absolute_difference_in_changes_between_members_as_percent_of_their_mean_size": 0.0}}}, {"quantity": "the product's shortest bond from the centre to that ligand, in Å", "methods_and_checks": ["B3LYP-D4 in C-PCM water, with no outer waters. Each species' form was chosen by ωB97M-V, allowing for outer waters, and so needn't be its lowest without them, or in another method."], "members": [{"member": "n = 1", "note": "In [Pt(C₂H₃N₃)(H₂O)₃]²⁺.", "B3LYP-D4": 1.985}, {"member": "n = 2", "note": "In [Pt(C₂H₃N₃)₂(H₂O)₂]²⁺.", "B3LYP-D4": 1.988}]}]}